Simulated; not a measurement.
{"formula": "MgSe2O5", "space_group": "Pbcn", "property": "point defect", "of": {"defect": "V on Mg's site"}, "method": {"name": "HSE06 supercell at one k-point, with the atoms held where r²SCAN left them after a search in PBEsol, and corrected for its size", "program": "VASP 6.6.1, with our DFT code for the band gap and the permittivities, and pydefect 0.10.1 for the correction", "known_error": "Twelve levels of V to Ni in five semiconductors, none an oxide or halide, lay 0.2 eV too near the valence band on average and up to 0.75."}, "notes": ["Charges from +3 to −3 were calculated, in a supercell of 128 atoms whose images lie 12.4 Å apart. There, at one mean-value k-point, away from Γ, VASP relaxed 43 defect structures with PBEsol, and then, with r²SCAN, the best at each charge that the defect held. A relaxation stops, often at its first step in the second functional, once it is predicted to gain under 4 meV more in the first or 8 meV in the second, and that gain is counted. One that runs out of steps may have up to 50 meV left. The size correction (after Kumagai and Oba) uses a static permittivity of 6.8 to 11.4 by axis.", "Only the nearest neighbours are listed, so longer bonds may be left out.", "The remaining notes are on the crystal's structure and ground state.", "The gap in r²SCAN is typically 20 to 30% too narrow, by our tests."], "caution": "Some of these results are doubtful; see the notes after them.", "structure": {"cell": {"a": 6.825, "b": 10.39, "c": 6.044}, "sites": [["Mg", "4c", 0, 0.0601, 0.25], ["Se", "8d", 0.1329, 0.3456, 0.0304], ["O", "4c", 0, 0.4315, 0.25], ["O", "8d", 0.1576, 0.0679, 0.5477], ["O", "8d", 0.1912, 0.2086, 0.1572]], "relaxed_in": "r²SCAN", "starting_structure": "a calculated one from the Materials Project"}, "values": {"host_band_gap_eV": 4.4, "stable_charges": [2, 1, 0, -2, -3], "transition_levels": [{"charges": "+2/+1", "above_valence_band_eV": 0.39, "below_conduction_band_eV": 4.0}, {"charges": "+1/0", "above_valence_band_eV": 2.65, "below_conduction_band_eV": 1.74}, {"charges": "0/-2", "above_valence_band_eV": 3.58, "below_conduction_band_eV": 0.82}, {"charges": "-2/-3", "above_valence_band_eV": 4.14, "below_conduction_band_eV": 0.26}]}, "ground_state": {"method": "r²SCAN", "program": "our DFT code", "energy_above_hull_meV_per_atom": 0, "magnetic_order": "none"}, "notes_on_the_results": {"notes": ["VASP then ran HSE06 on seven of the defect's structures and on the perfect cell, with the atoms held. Those are the states that were stable in r²SCAN or might become so, with any other spin that lay lowest in PBEsol but that neither of the two could hold, and the hybrid hasn't tested any other charge. The valence-band top is the perfect cell's highest level, moved by r²SCAN's step from its k-point to the true top, and the gap of 4.4 eV is HSE06's by our DFT code.", "As the Fermi level rises through the gap, the defect's charge goes from +2 to +1, then 0, then −2, then −3. (+2/+1) lies 0.39 eV above the valence-band top and 4.00 eV below the conduction-band bottom. (+1/0) lies 2.65 eV above the valence-band top and 1.74 eV below the conduction-band bottom. (0/−2) lies 3.58 eV above the valence-band top and 0.82 eV below the conduction-band bottom. It takes more than one electron at once (negative U), and there the charge −1 lies 0.27 eV higher. (−2/−3) lies 4.14 eV above the valence-band top and 0.26 eV below the conduction-band bottom.", "Counting from the valence-band top, the study from r²SCAN's energies, in the same gap, has (+2/+1) at 0.91 eV; (+1/0) at 2.68 eV; (0/−2) at 3.37 eV; (−2/−3) at 4.20 eV.", "At a charge of +2, with one unpaired electron and 91% of the atoms' spin on one V, it has 6 O at 1.93 to 1.97 Å, where Mg had 6 O at 2.10 Å. At a charge of +1, with two unpaired electrons and 95% of the atoms' spin on one V, it has 6 O at 2.00 to 2.07 Å, where Mg had 6 O at 2.10 Å. At a charge of 0, with three unpaired electrons and 96% of the atoms' spin on one V, it has 6 O at 2.10 to 2.14 Å, where Mg had 6 O at 2.10 Å. At a charge of −2, with three unpaired electrons and 70% of the atoms' spin on one V, it has 6 O at 1.93 to 2.14 Å, where Mg had 6 O at 2.10 Å, and one O atom has moved 1.2 Å away from the defect's site. At a charge of −3, with four unpaired electrons and 75% of the atoms' spin on one V, it has 6 O at 2.07 to 2.19 Å, where Mg had 6 O at 2.10 Å, and one O atom has moved 1.2 Å away from the defect's site.", "At a charge of −2, HSE06 leaves a force of 0.9 eV/Å, net of any in the perfect cell, on an atom, so that state might gain up to some tenths of an eV by relaxing.", "At a charge of +3 at least one starting structure didn't settle, or rearranged the whole cell, and is left out. Where V has a partly filled d or f shell, its levels are less sure, since its structures and spins come from semilocal functionals, and a hybrid too can misplace such a shell. That near the conduction-band bottom, and at so high a charge, (−2/−3) may not lie in the gap at all, given the error of the correction for the cell's size.", "In r²SCAN another spin lay about as low at a charge of −2. The hybrid may not have been run with that spin, so such a charge may be more stable than it seems here.", "In the study in r²SCAN, the last electron at a charge of −2 and −3 is bound hardly more deeply, if at all, than one that traps itself in the perfect crystal, which gains 1.22 eV with its self-interaction avoided. So it may belong or pass to the host, and those charges may not be stable. HSE06 often makes so wide a gap too narrow, by a few tenths of an eV or, in the widest, by over 2 eV, so levels may lie further from one edge or both than is given, and one just inside the true gap may be missed."]}, "run_times": {"this_property": ["Our DFT code, r²SCAN single point (32 atoms, 24 k-points): 16 s on 4 vCPUs (AMD EPYC).", "Our DFT code, HSE06 single point with band energies (32 atoms, 18 k-points, bands at 1 k-point): 92 s on 16 vCPUs (AMD EPYC).", "Our DFT code, r²SCAN single point with band energies (32 atoms, 75 k-points, bands at 4 k-points): 11 s on 16 vCPUs (AMD EPYC).", "Our DFT code, r²SCAN DFPT Γ-point phonons, permittivity and Born charges with their ground state (32 atoms, 24 k-points, further k-points of its own for the field's response): 2.1 min on 16 vCPUs (AMD EPYC).", "pydefect, finite-size charge corrections, 51 runs: 2 to 3 s each on 4 vCPUs, summing to 2.3 min.", "Its runs, timed or not, include those on the perfect crystal, and the semilocal search for the defect's structures."]}}